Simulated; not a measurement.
{"formula": "CuInSe2", "space_group": "I-42d", "property": "relaxed structure and ground state", "method": {"name": "revPBE+D3", "program": "dft", "in_general": "The crystal is relaxed with density functional theory in a plane-wave PAW code, using revPBE+D3, with spin. That is revPBE, a GGA functional, with the D3(BJ) correction for dispersion forces. DFT starts from a learned potential's guess (PET-MAD or PET-OMat) where that lies near the starting structure, and from the starting structure too where the guess goes far. A few collinear magnetic orders are tried wherever a moment survives, and the relaxation keeps the starting symmetry unless such an order lowers it. All this is at 0 K, for perfectly ordered crystals, without zero-point energy, spin–orbit coupling or a Hubbard U."}, "values": {"volume_Å3_per_atom": 24.08, "density_g_per_cm3": 5.8, "formation_energy_eV_per_atom": -0.322, "band_gap_eV": 0.0, "magnetic_order": "none"}, "structure": {"cell": {"a": 5.764, "c": 11.597}, "sites": [["Cu", "4a", 0, 0, 0], ["In", "4b", 0, 0, 0.5], ["Se", "8d", 0.2173, 0.25, 0.125]], "relaxed_in": "revPBE+D3", "starting_structure": "a measured one from the Crystallography Open Database", "before_relaxation": {"space_group": "I-42d", "cell": {"a": 5.784, "c": 11.621}, "sites": [["Cu", "4a", 0, 0, 0], ["In", "4b", 0, 0, 0.5], ["Se", "8d", 0.2274, 0.25, 0.125]]}}, "measured": ["Measured at 293 K: a = 5.784 Å and c = 11.621 Å (Souilah et al., Journal of Solid State Chemistry, 2010; COD 1563481). The relaxed volume is 0.9% smaller. In the measured cell, the relaxed fractional coordinates put every atom within 0.06 Å of its measured place."], "notes_on_the_results": {"notes": ["Relaxed CuInSe₂: space group I-42d, 8 atoms in the primitive cell, 24.08 Å³ per atom, 5.80 g/cm³", "Neighbours: Cu has 4 Se at 2.40 Å [CuSe₄ tetrahedron]. In has 4 Se at 2.61 Å [InSe₄ tetrahedron]. Se has 2 Cu at 2.40 Å and 2 In at 2.61 Å.", "Formation energy: −0.322 eV per atom, from fcc Cu (space group Fm-3m), fcc In (space group Fm-3m, not its usual form) and trigonal Se (space group P3_121).", "Magnetism: no moments. No lower state came from starting with parallel spins.", "Band gap (revPBE+D3): none, or under 0.05 eV, as the valence and conduction bands touch or nearly do. They are at most 0.01 eV apart, and the search goes no further. The density of states at the Fermi level, averaged over about 0.1 eV, is under 0.02 per eV per atom."]}, "run_times": {"this_calculation": ["revPBE+D3 single point, 5 runs (8 atoms): from 12 s (432 k-points) to 25 s (200 k-points, spin-polarised, light settings) on 4 vCPUs (Intel Xeon), summing to 84 s.", "revPBE+D3 relaxation (8 atoms, 200 k-points, 4 steps): 34 s on 4 vCPUs (Intel Xeon).", "revPBE+D3 single point with band energies, 2 runs (8 atoms, 245 k-points): 9 s (bands at 3 k-points) and 28 s (bands at 105 k-points) on 4 vCPUs (Intel Xeon).", "revPBE+D3 single point with band energies (8 atoms, 245 k-points, bands at 336 k-points): 48 s on 16 vCPUs (Intel Xeon).", "s-dftd3, D3 dispersion energies at several volumes (8 atoms): 1 s on 4 vCPUs (AMD EPYC).", "Together these used 23 vCPU-minutes."]}}